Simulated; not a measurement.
{"formula": "CrRh2Ir5", "space_group": "I4/mmm", "property": "optical response and colour of a metal", "method": {"name": "r²SCAN", "program": "dft", "known_error": "In our tests on 21 metals, its reflectance near 633 nm missed the measured one by 4 percentage points in the median, but by 19 to 28 in copper, TiN and AuAl₂, and in an earlier test by 38 in VN."}, "notes": ["The spectrum is that of independent particles, without local fields or spin–orbit coupling. The free electrons' damping isn't calculated, but taken as 0.1 eV. The transitions between bands are smeared by 0.1 eV, and their lifetimes, which would smooth peaks and dips, are left out.", "A reflectance is a flat surface's at normal incidence, and the colour is that of its mirror reflection in daylight. They and ε are means over polarisations. The film is free-standing and has that mean ε, and the sunlight is AM1.5G. The sphere is far smaller than the wavelength, and a value for a range is a mean over photon energy.", "These are the figures of the magnetic order that is given, and can change much with that order. The plasma energy and colour can be far off if the moments are false.", "The lowest plasmon is taken as the first energy at which ε₁ rises through zero with an ε₂ under 2, or under 5 if that zero is sharp.", "The remaining notes are on the crystal's structure and ground state.", "r²SCAN puts the magnetic metals Cr, Fe and Co too low in energy beside many of their compounds, so one that has been made can seem unstable, most of all where that element is among its competing phases.", "r²SCAN can give a metal moments that are too large, or that the real one lacks, and can choose the wrong order."], "structure": {"cell": {"a": 3.809, "c": 15.294}, "sites": [["Cr", "2a", 0, 0, 0], ["Rh", "4e", 0, 0, 0.2513], ["Ir", "2b", 0, 0, 0.5], ["Ir", "8g", 0, 0.5, 0.1233]], "relaxed_in": "r²SCAN", "starting_structure": "a calculated one from the Alexandria database"}, "values": {"unscreened_plasma_energy_of_free_electrons_eV": 7.17, "least_unscreened_plasma_energy_over_polarisations_eV": 6.21, "polarisation_of_plasmon_and_onset": "across c", "lowest_plasmon_eV": null, "interband_onset_eV": null, "reflectance_percent": {"450 nm": 71, "550 nm": 73, "633 nm": 74, "650 nm": 74}, "permittivity_at_633_nm": {"ε1": -21, "ε2": 42}, "interband_ε2": {"0.5 eV": 129, "0.75 eV": 93, "1 eV": 66, "1.25 eV": 53, "1.5 eV": 48, "2 eV": 40, "3 eV": 22, "5 eV": 5.8}, "plasmonic_quality_−ε1/ε2_at_633_nm": 0.51, "colour_CIELAB": {"L*": 89, "a*": 0, "b*": 1, "C*": 1}, "sunlight_absorbed_by_an_opaque_piece_percent": 23, "daylight_through_a_10_nm_film_percent": 9, "width_of_hyperbolic_range_eV": 0.0, "absorption_of_a_small_sphere_in_water_um2_per_um3": {"400 to 700 nm": 7.2, "700 to 1350 nm": 2.2}, "mean_interband_ε2_from_800_to_2500_nm": 73}, "ground_state": {"method": "r²SCAN", "program": "dft", "energy_above_hull_meV_per_atom": 11, "magnetic_order": "ferromagnetic"}, "notes_on_the_results": {"notes": ["The free electrons' plasma energy is 7.17 eV (7.6 across c and 6.2 along c). The plasmon is given for light polarised across c, where the crystal conducts best. That polarisation's ε₁ first rises through zero at 8.87 eV, but with an ε₂ of 3.0 that is too damped to count as a plasmon. With such a loss a zero counts only if its width is under a fifth of its energy, and this one's width is 5.75 eV. That polarisation has no plasmon up to 24 eV.", "For light polarised across c, the ε₂ of the transitions between bands is already over 1 at 0.3 eV, the lowest energy that is looked at, so no onset is given.", "The absorption of a small sphere of it in water has no strong, clear peak between 0.5 and 5 eV, but rises to 53 μm² per μm³ by 5 eV. The sphere's plasmon needs ε₁ near −3.5 and a small ε₂."]}, "run_times": {"this_property": ["r²SCAN single point with independent-particle optics (8 atoms, 784 k-points, 392-point k-mesh for the optics, 146 bands, k·p interpolation between the k-points, spin-polarised): 3.3 min on 4 vCPUs (AMD EPYC)."]}}